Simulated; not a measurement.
{"formula": "In2Ga2Sn", "space_group": "C2/m", "property": "optical response and colour of a metal", "method": {"name": "r²SCAN", "program": "dft", "known_error": "In our tests on 21 metals, its reflectance near 633 nm missed the measured one by 4 percentage points in the median, but by 19 to 28 in copper, TiN and AuAl₂, and in an earlier test by 38 in VN."}, "notes": ["The spectrum is that of independent particles, without local fields or spin–orbit coupling. The free electrons' damping isn't calculated, but taken as 0.1 eV. The transitions between bands are smeared by 0.1 eV, and their lifetimes, which would smooth peaks and dips, are left out.", "A reflectance is a flat surface's at normal incidence, and the colour is that of its mirror reflection in daylight. They and ε are means over polarisations. The film is free-standing and has that mean ε, and the sunlight is AM1.5G. The sphere is far smaller than the wavelength, and a value for a range is a mean over photon energy.", "The lowest plasmon is taken as the first energy at which ε₁ rises through zero with an ε₂ under 2, or under 5 if that zero is sharp. The strongest peak of energy loss can lie far higher. Over 8 eV ε₁ often grazes zero, so the plasmon can be many eV wide, and another zero could have counted. Its energy hasn't been tested against measurement.", "The remaining notes are on the crystal's structure and ground state.", "r²SCAN puts grey tin, the reference for Sn, about 0.1 eV per atom too far below white tin, the metal (against the real difference in Mehl et al., arXiv:2010.07168). So a metal's formation energy can be about 0.1 eV too high for each Sn atom, as our fit to measured intermetallics also finds, with a wide scatter. That changes its energy above the hull only where elemental Sn is a competing phase."], "structure": {"cell": {"a": 17.367, "b": 4.161, "c": 3.288, "beta": 88.74}, "sites": [["In", "4i", 0.3919, 0, 0.5272], ["Ga", "4i", 0.2279, 0, 0.2468], ["Sn", "2a", 0, 0, 0]], "relaxed_in": "r²SCAN", "starting_structure": "a calculated one from the Alexandria database"}, "values": {"unscreened_plasma_energy_of_free_electrons_eV": 8.79, "least_unscreened_plasma_energy_over_polarisations_eV": 7.57, "polarisation_of_plasmon_and_onset": "in the direction in which the crystal conducts best", "lowest_plasmon_eV": 12.35, "interband_onset_eV": null, "reflectance_percent": {"450 nm": 85, "550 nm": 87, "633 nm": 87, "650 nm": 86}, "permittivity_at_633_nm": {"ε1": -43, "ε2": 25}, "interband_ε2": {"0.5 eV": 155, "0.75 eV": 99, "1 eV": 67, "1.25 eV": 56, "1.5 eV": 39, "2 eV": 22, "3 eV": 7.4, "5 eV": 1.4}, "plasmonic_quality_−ε1/ε2_at_633_nm": 1.7, "colour_CIELAB": {"L*": 95, "a*": -1, "b*": 1, "C*": 1}, "sunlight_absorbed_by_an_opaque_piece_percent": 13, "daylight_through_a_10_nm_film_percent": 12, "width_of_hyperbolic_range_eV": 0.0, "absorption_of_a_small_sphere_in_water_um2_per_um3": {"400 to 700 nm": 4.5, "700 to 1350 nm": 1.2}, "mean_interband_ε2_from_800_to_2500_nm": 77}, "ground_state": {"method": "r²SCAN", "program": "dft", "energy_above_hull_meV_per_atom": 114, "magnetic_order": "none"}, "notes_on_the_results": {"notes": ["The free electrons' plasma energy is 8.79 eV (9.6 along b, 9.1 at 6° from c and 7.6 nearly perpendicular to the bc plane). The plasmon is given for light polarised in the direction in which the crystal conducts best. With the transitions between bands, the lowest plasmon lies at 12.35 eV, where that polarisation's ε₁ rises through zero and ε₂, with the free electrons' part, is 0.12.", "For light polarised in the direction in which the crystal conducts best, the ε₂ of the transitions between bands is already over 1 at 0.3 eV, the lowest energy that is looked at, so no onset is given. A clear window, in which it stays under 1 just above the plasmon, is looked for only where the plasmon lies under 5 eV.", "At 633 nm, depending on the polarisation, the reflectance runs from 83 to 89%, a contrast of 6 points.", "The absorption of a small sphere of it in water has no strong, clear peak between 0.5 and 5 eV, but rises to 56 μm² per μm³ by 5 eV. The sphere's plasmon needs ε₁ near −3.5 and a small ε₂."]}, "run_times": {"this_property": ["r²SCAN single point with independent-particle optics (5 atoms, 528 k-points, 264-point k-mesh for the optics, 70 bands, k·p interpolation between the k-points): 2.0 min on 4 vCPUs (Intel Xeon)."]}}